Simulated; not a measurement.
{"material": "amorphous In₂Si₂O₇ on monolayer WSe₂", "family": "amorphous insulators on monolayer channels", "design": {"channel": "WSe2", "host": "Si", "guest": "In", "share": 0.5, "nitrogen": 0}, "what": "one periodic stack of amorphous In₂Si₂O₇ and monolayer WSe₂, with two interfaces", "formula": "In26W12H8O95Se24Si26", "method": "A stack is periodic, with one perfect trigonal prismatic sheet of 12 formula units between the two faces of a film of the insulator. The film was melted and quenched alone by the learned potential PET-MAD, with every mass set to 25 u, and four hydrogens on each face, which extra anions balance (two H₂O in an oxide). Restraints kept it within 21 Å, the anions apart, and each hydrogen on an anion near its face. That potential, with D3's dispersion, laid the sheet on the film and set the stack's height. Then r²SCAN+rVV10 relaxed its atoms for up to about eight steps at Γ, and r²SCAN at one other k-point lined up the sheet and the film's middle by the potentials at their atoms. The insulator's edges are medians over 6 cells of the glass alone, which PET-MAD quenched and r²SCAN relaxed. They are from PBE0 with 1/ε∞ of exact exchange, in one snapshot of PET-MAD's zero-point and 300 K vibrations. The sheet is cut from the 2H crystal, as r²SCAN+rVV10 relaxes that. Its edges are the free sheet's in HSE06, each moved as spin–orbit coupling moves r²SCAN's. The code is our DFT code, but for the crystal, the spin–orbit shifts and the glass's ε∞, which are VASP's.", "check_against_measurements": {"summary": "This method failed its check, against 20 barriers for holes by photoemission on MoS₂ and WS₂ of one or more layers. A change of insulator was 1.31 eV off (root mean square), where 0.5 was allowed and predicting no change gives 1.28. The values were 1.0 eV off, and the worst, one each of TiO₂ and ZnO, 2.5 eV. Three changes of channel on silica were 0.95 eV off, against 0.57. Six conduction edges by internal photoemission were from 0.4 eV too low to 1.4 eV too high. These figures are from before hydrogen was tethered to the anions in the melt. The channel's gap, which the barrier for electrons subtracts, is unchecked, as are the density, the permittivity and the bonds.", "properties": {}}, "caveats": ["The barriers rest on the dipoles of the film's faces, which the potential and the assumed amount of hydrogen set, and the standard errors leave that out. The potential feels no long-range field, and nothing keeps a film unpolarised. So a stack's barriers are for the film's middle, between faces whose own can differ by 2 eV. An insulator that is grown on a sheet may meet it quite differently, and its screening of the sheet's gap isn't included.", "A stack has a gap if r²SCAN gives it over 0.3 eV at its one k-point. The others are averaged in, and the mean is unsound if they are the majority.", "By our own rule, a cell is partly crystallised if its cations' strongest Bragg peak is over half a perfect crystal's. Glassy ones have 0.15 to 0.4 of it, and some lie between.", "The hybrid's gaps of these glasses can miss those of real films by about 2 eV either way. Silica's is 9.9 eV against a measured 8.9 (Afanas'ev and Stesmans, 2000).", "The quick quench leaves defects in some films, such as molecules of water, or silicon with under four anions."], "against_photoemission": "This very pair wasn't compared. In the check's SiO₂ on multilayer WSe₂, the insulator's conduction edge over the channel's valence edge is 0.41 eV below one group's measured value. This design may miss by another amount.", "this_stack": {"electron_barrier_ev": -0.048, "hole_barrier_ev": 3.48, "r2scan_gap_at_one_k_point_ev": 1.496}, "mean_of_all_stacks": {"electron_barrier_ev": -0.42, "hole_barrier_ev": 3.853, "percent_with_a_gap": 93.75}, "partly_crystallised": false, "strongest_bragg_peak_of_the_cations": 0.183, "closest_pair_across_without_hydrogen": {"atoms": "Se–O", "angstrom": 2.88}, "hydrogens_on_no_anion": 0, "oxygens_with_two_or_more_hydrogens": 1, "silicons_with_under_four_anions": 0, "quench_ps": 14.1, "structure_from_learned_potential": {"lattice_angstrom": [[11.424, 0.0, 0.0], [-5.712, 9.894, 0.0], [0.0, 0.0, 27.761]], "sites_fractional": [["W", 0.1859, 0.6912, 0.0691], ["Se", 0.8532, 0.3588, 0.0097], ["Se", 0.8541, 0.3591, 0.1296], ["W", 0.3528, 0.0272, 0.0697], ["Se", 0.0194, 0.6917, 0.0095], ["Se", 0.0209, 0.6921, 0.1295], ["W", 0.187, 0.1918, 0.0701], ["Se", 0.8533, 0.8579, 0.0095], ["Se", 0.8531, 0.8592, 0.1293], ["W", 0.3534, 0.5258, 0.0703], ["Se", 0.0218, 0.1925, 0.0094], ["Se", 0.0192, 0.1915, 0.1293], ["W", 0.5214, 0.8584, 0.0684], ["Se", 0.1876, 0.525, 0.0096], ["Se", 0.1857, 0.5255, 0.1294], ["W", 0.5203, 0.3599, 0.0711], ["Se", 0.1859, 0.025, 0.0102], ["Se", 0.186, 0.0246, 0.13], ["W", 0.6861, 0.6922, 0.0696], ["Se", 0.3544, 0.3596, 0.0112], ["Se", 0.3525, 0.3588, 0.1306], ["W", 0.8535, 0.0253, 0.0691], ["Se", 0.5192, 0.6901, 0.0093], ["Se", 0.5204, 0.6939, 0.1294], ["W", 0.6871, 0.1927, 0.0701], ["Se", 0.353, 0.8596, 0.0093], ["Se", 0.3556, 0.8605, 0.1272], ["W", 0.8533, 0.5255, 0.0698], ["Se", 0.5207, 0.1948, 0.0115], ["Se", 0.5198, 0.1916, 0.1304], ["W", 0.0198, 0.8582, 0.0698], ["Se", 0.6858, 0.5248, 0.0102], ["Se", 0.6881, 0.5276, 0.1301], ["W", 0.0203, 0.3587, 0.0693], ["Se", 0.6873, 0.0268, 0.009], ["Se", 0.6865, 0.0242, 0.1289], ["O", 0.5397, 0.1827, 0.4927], ["O", 0.5262, 0.6286, 0.7149], ["O", 0.7727, 0.2427, 0.4682], ["In", 0.251, 0.7315, 0.4372], ["O", 0.4328, 0.7107, 0.2961], ["O", 0.3963, 0.366, 0.637], ["O", 0.8672, 0.0871, 0.4023], ["O", 0.0107, 0.2288, 0.5467], ["O", 0.988, 0.92, 0.3499], ["O", 0.8447, 0.624, 0.7224], ["In", 0.6794, 0.2322, 0.8866], ["In", 0.7891, 0.2029, 0.7867], ["O", 0.1622, 0.1352, 0.4061], ["O", 0.5142, 0.2303, 0.6084], ["In", 0.1031, 0.3348, 0.7531], ["O", 0.2101, 0.7202, 0.3158], ["O", 0.4631, 0.4997, 0.797], ["Si", 0.1927, 0.3535, 0.3085], ["Si", 0.8142, 0.9842, 0.7525], ["O", 0.2076, 0.4929, 0.3268], ["O", 0.9802, 0.3598, 0.8077], ["In", 0.0745, 0.9717, 0.8215], ["O", 0.0719, 0.3742, 0.8969], ["O", 0.2298, 0.284, 0.7096], ["O", 0.5594, 0.1314, 0.3059], ["O", 0.8547, 0.5626, 0.6035], ["In", 0.2868, 0.7966, 0.5464], ["O", 0.8584, 0.409, 0.8812], ["Si", 0.7242, 0.6875, 0.3938], ["O", 0.7754, 0.7686, 0.6296], ["In", 0.2733, 0.1263, 0.7157], ["O", 0.5885, 0.5565, 0.4137], ["O", 0.6082, 0.2047, 0.815], ["Si", 0.3719, 0.1707, 0.8841], ["O", 0.4352, 0.0525, 0.7455], ["O", 0.3864, 0.7884, 0.6956], ["In", 0.832, 0.4458, 0.6954], ["Si", 0.0138, 0.1288, 0.5885], ["O", 0.6734, 0.387, 0.4317], ["O", 0.1525, 0.6942, 0.7567], ["Si", 0.468, 0.8546, 0.6448], ["O", 0.2434, 0.4791, 0.6495], ["Si", 0.2512, 0.3463, 0.6537], ["O", 0.1087, 0.5946, 0.8502], ["O", 0.3067, 0.8465, 0.8252], ["O", 0.6765, 0.9956, 0.7608], ["O", 0.3032, 0.3213, 0.3356], ["In", 0.073, 0.4299, 0.5258], ["Si", 0.5369, 0.3769, 0.6225], ["In", 0.0683, 0.9224, 0.4158], ["O", 0.2905, 0.2469, 0.508], ["O", 0.2846, 0.0504, 0.653], ["O", 0.0766, 0.3409, 0.4588], ["In", 0.9111, 0.771, 0.297], ["Si", 0.6457, 0.0904, 0.3434], ["O", 0.6409, 0.4363, 0.6684], ["O", 0.6798, 0.811, 0.9079], ["O", 0.997, 0.422, 0.7083], ["O", 0.7054, 0.4491, 0.2558], ["O", 0.1034, 0.757, 0.4001], ["O", 0.3224, 0.9529, 0.2696], ["Si", 0.4372, 0.6023, 0.7625], ["O", 0.756, 0.424, 0.5231], ["Si", 0.0022, 0.4325, 0.8609], ["O", 0.2635, 0.3781, 0.254], ["Si", 0.7571, 0.5436, 0.5564], ["In", 0.5817, 0.0297, 0.4644], ["O", 0.957, 0.4943, 0.4117], ["O", 0.2362, 0.7155, 0.2245], ["O", 0.1066, 0.9692, 0.7461], ["O", 0.4552, 0.3162, 0.8533], ["In", 0.4976, 0.4088, 0.2774], ["O", 0.7137, 0.6831, 0.3352], ["O", 0.0896, 0.7573, 0.5695], ["O", 0.4874, 0.1498, 0.9102], ["O", 0.382, 0.8951, 0.4807], ["O", 0.8702, 0.0392, 0.6166], ["O", 0.7624, 0.1203, 0.8593], ["O", 0.2784, 0.1995, 0.9203], ["Si", 0.9567, 0.6222, 0.3901], ["O", 0.8303, 0.8901, 0.2704], ["In", 0.9911, 0.8484, 0.5321], ["O", 0.8121, 0.6783, 0.5256], ["O", 0.6181, 0.8749, 0.6446], ["Si", 0.4073, 0.0715, 0.6193], ["Si", 0.565, 0.408, 0.4021], ["O", 0.4152, 0.2899, 0.4135], ["Si", 0.2028, 0.7942, 0.2669], ["O", 0.2732, 0.5287, 0.7516], ["Si", 0.8096, 0.9639, 0.4429], ["O", 0.8136, 0.9115, 0.7028], ["In", 0.916, 0.2948, 0.4139], ["In", 0.7618, 0.3942, 0.3191], ["In", 0.1598, 0.2617, 0.8853], ["O", 0.5906, 0.3967, 0.3444], ["O", 0.9461, 0.9723, 0.4663], ["O", 0.3511, 0.6932, 0.3869], ["O", 0.3267, 0.1033, 0.3442], ["O", 0.0117, 0.0576, 0.8739], ["In", 0.0407, 0.7733, 0.7251], ["O", 0.0423, 0.7765, 0.8187], ["In", 0.4555, 0.8832, 0.7637], ["O", 0.6884, 0.2716, 0.7325], ["O", 0.8573, 0.6789, 0.4122], ["Si", 0.6859, 0.3152, 0.4807], ["O", 0.0538, 0.0311, 0.5601], ["O", 0.2282, 0.2701, 0.8088], ["Si", 0.77, 0.9014, 0.645], ["O", 0.7321, 0.8238, 0.4121], ["O", 0.0491, 0.5088, 0.5883], ["Si", 0.0192, 0.6256, 0.6044], ["O", 0.3543, 0.4801, 0.8962], ["O", 0.1304, 0.2186, 0.6263], ["O", 0.564, 0.0355, 0.3917], ["In", 0.3316, 0.0983, 0.5071], ["O", 0.9261, 0.146, 0.7523], ["O", 0.1531, 0.9226, 0.4819], ["O", 0.3731, 0.7586, 0.6027], ["O", 0.4168, 0.2147, 0.2579], ["O", 0.0684, 0.6711, 0.6607], ["Si", 0.3059, 0.6585, 0.3319], ["Si", 0.2966, 0.2079, 0.3746], ["In", 0.9057, 0.0397, 0.3286], ["In", 0.8035, 0.9671, 0.8658], ["O", 0.4938, 0.008, 0.6414], ["In", 0.6913, 0.6377, 0.6868], ["O", 0.6058, 0.4817, 0.5781], ["Si", 0.148, 0.7218, 0.8147], ["In", 0.1953, 0.596, 0.6913], ["O", 0.7861, 0.246, 0.3497], ["O", 0.7123, 0.9674, 0.4827], ["O", 0.909, 0.5925, 0.3332], ["O", 0.8465, 0.9128, 0.7974], ["Si", 0.3934, 0.3406, 0.8045], ["O", 0.4463, 0.2738, 0.7607], ["In", 0.1043, 0.1824, 0.4834], ["O", 0.1961, 0.6257, 0.5007], ["O", 0.4758, 0.7333, 0.7952], ["O", 0.041, 0.2356, 0.3128], ["O", 0.2796, 0.0512, 0.8459], ["O", 0.6978, 0.9959, 0.318], ["Si", 0.5454, 0.2021, 0.763], ["O", 0.0608, 0.7841, 0.2558], ["Si", 0.4037, 0.0995, 0.2942], ["In", 0.6323, 0.7871, 0.2937], ["O", 0.5474, 0.5924, 0.2484], ["O", 0.3475, 0.0006, 0.5673], ["H", 0.7081, 0.4091, 0.2255], ["H", 0.2367, 0.4212, 0.23], ["H", 0.2853, 0.7705, 0.1973], ["H", 0.4616, 0.5902, 0.246], ["H", 0.3535, 0.5457, 0.8743], ["H", 0.4319, 0.4717, 0.8873], ["H", 0.3074, 0.933, 0.8351], ["H", 0.6015, 0.7534, 0.8886]]}, "structure_after_r2scan": {"lattice_angstrom": [[11.424, 0.0, 0.0], [-5.712, 9.894, 0.0], [0.0, 0.0, 27.761]], "sites_fractional": [["W", 0.2769, 0.7281, 0.0714], ["Se", 0.9445, 0.3943, 0.011], ["Se", 0.9444, 0.3959, 0.1319], ["W", 0.4441, 0.0608, 0.0716], ["Se", 0.1106, 0.728, 0.0107], ["Se", 0.1082, 0.7273, 0.1305], ["W", 0.278, 0.2271, 0.0717], ["Se", 0.9439, 0.895, 0.011], ["Se", 0.9442, 0.8945, 0.1318], ["W", 0.4445, 0.5607, 0.0717], ["Se", 0.1111, 0.2285, 0.0119], ["Se", 0.111, 0.2281, 0.1319], ["W", 0.6109, 0.8942, 0.0713], ["Se", 0.2776, 0.5613, 0.0116], ["Se", 0.2777, 0.5617, 0.1317], ["W", 0.6114, 0.3955, 0.0714], ["Se", 0.2782, 0.0609, 0.0117], ["Se", 0.2771, 0.0599, 0.1321], ["W", 0.7774, 0.7282, 0.0714], ["Se", 0.4436, 0.3937, 0.0113], ["Se", 0.4448, 0.394, 0.132], ["W", 0.9439, 0.061, 0.0717], ["Se", 0.6101, 0.7268, 0.0112], ["Se", 0.6112, 0.7283, 0.1318], ["W", 0.7794, 0.2282, 0.0718], ["Se", 0.444, 0.8945, 0.0111], ["Se", 0.4446, 0.8944, 0.1313], ["W", 0.943, 0.5607, 0.0708], ["Se", 0.6133, 0.2283, 0.0119], ["Se", 0.6118, 0.2286, 0.1316], ["W", 0.1104, 0.8948, 0.0712], ["Se", 0.7768, 0.5617, 0.0108], ["Se", 0.7779, 0.5618, 0.1315], ["W", 0.1104, 0.395, 0.0717], ["Se", 0.7779, 0.061, 0.0111], ["Se", 0.7774, 0.0604, 0.1318], ["O", 0.5182, 0.1743, 0.4902], ["O", 0.4973, 0.6119, 0.7158], ["O", 0.7565, 0.239, 0.4697], ["In", 0.2357, 0.7151, 0.4353], ["O", 0.4218, 0.7233, 0.2925], ["O", 0.3732, 0.3564, 0.6379], ["O", 0.8591, 0.0858, 0.4004], ["O", 0.9863, 0.2213, 0.5475], ["O", 0.9799, 0.918, 0.347], ["O", 0.8186, 0.6129, 0.7231], ["In", 0.647, 0.2157, 0.8909], ["In", 0.7593, 0.1903, 0.7913], ["O", 0.149, 0.1349, 0.406], ["O", 0.4897, 0.2222, 0.6061], ["In", 0.0754, 0.3218, 0.7543], ["O", 0.1847, 0.7005, 0.3123], ["O", 0.4294, 0.4856, 0.7987], ["Si", 0.1866, 0.3472, 0.3029], ["Si", 0.7861, 0.9751, 0.753], ["O", 0.2032, 0.4871, 0.3212], ["O", 0.9533, 0.3495, 0.8079], ["In", 0.0511, 0.9699, 0.8212], ["O", 0.0461, 0.3691, 0.897], ["O", 0.2035, 0.2726, 0.7096], ["O", 0.5439, 0.1235, 0.3066], ["O", 0.8312, 0.5574, 0.6025], ["In", 0.2604, 0.7883, 0.5444], ["O", 0.8249, 0.3928, 0.8797], ["Si", 0.7147, 0.6861, 0.3911], ["O", 0.7495, 0.7563, 0.6307], ["In", 0.2523, 0.1172, 0.7153], ["O", 0.5805, 0.5555, 0.4119], ["O", 0.5697, 0.1794, 0.8187], ["Si", 0.3412, 0.1588, 0.8873], ["O", 0.4087, 0.0441, 0.7446], ["O", 0.3613, 0.7792, 0.6944], ["In", 0.8052, 0.4333, 0.698], ["Si", 0.9904, 0.1192, 0.5882], ["O", 0.6597, 0.3803, 0.4299], ["O", 0.1284, 0.6857, 0.756], ["Si", 0.442, 0.8447, 0.6435], ["O", 0.2176, 0.4678, 0.6492], ["Si", 0.2266, 0.3356, 0.6541], ["O", 0.0753, 0.5856, 0.8495], ["O", 0.2786, 0.837, 0.8251], ["O", 0.6476, 0.9847, 0.7626], ["O", 0.2926, 0.317, 0.3339], ["In", 0.0468, 0.4212, 0.5265], ["Si", 0.5136, 0.3683, 0.6223], ["In", 0.0609, 0.9215, 0.4133], ["O", 0.2703, 0.2478, 0.5085], ["O", 0.2619, 0.0428, 0.6516], ["O", 0.0556, 0.3346, 0.4598], ["In", 0.9016, 0.7692, 0.2935], ["Si", 0.6336, 0.085, 0.3431], ["O", 0.6178, 0.4241, 0.6682], ["O", 0.6271, 0.7852, 0.8983], ["O", 0.9712, 0.4118, 0.7073], ["O", 0.6913, 0.4347, 0.2535], ["O", 0.0941, 0.7543, 0.3988], ["O", 0.3, 0.9428, 0.2759], ["Si", 0.4071, 0.5883, 0.7632], ["O", 0.7293, 0.4176, 0.5226], ["Si", 0.9721, 0.4227, 0.861], ["O", 0.2634, 0.3797, 0.2493], ["Si", 0.7329, 0.5383, 0.5561], ["In", 0.5644, 0.0209, 0.4651], ["O", 0.9452, 0.4915, 0.4093], ["O", 0.2407, 0.7339, 0.2198], ["O", 0.0824, 0.9644, 0.7452], ["O", 0.4228, 0.3027, 0.8555], ["In", 0.4877, 0.3979, 0.2733], ["O", 0.7042, 0.6814, 0.3328], ["O", 0.0654, 0.7511, 0.5685], ["O", 0.4568, 0.1426, 0.9154], ["O", 0.3684, 0.8752, 0.4796], ["O", 0.8478, 0.0269, 0.6165], ["O", 0.7358, 0.1089, 0.8627], ["O", 0.2433, 0.1844, 0.9222], ["Si", 0.9466, 0.6213, 0.3881], ["O", 0.8178, 0.8857, 0.2683], ["In", 0.9711, 0.842, 0.5287], ["O", 0.7885, 0.673, 0.5248], ["O", 0.5919, 0.8639, 0.6421], ["Si", 0.3842, 0.0632, 0.6179], ["Si", 0.5542, 0.4061, 0.4001], ["O", 0.4033, 0.2936, 0.4134], ["Si", 0.1877, 0.7864, 0.2649], ["O", 0.2439, 0.5162, 0.7512], ["Si", 0.7974, 0.9603, 0.44], ["O", 0.7826, 0.9015, 0.703], ["In", 0.8967, 0.2895, 0.4142], ["In", 0.753, 0.3919, 0.3177], ["In", 0.1274, 0.2496, 0.8887], ["O", 0.5797, 0.3925, 0.3426], ["O", 0.9317, 0.964, 0.4635], ["O", 0.3349, 0.6828, 0.3832], ["O", 0.3166, 0.1007, 0.3476], ["O", 0.9802, 0.0454, 0.8746], ["In", 0.0132, 0.7657, 0.7271], ["O", 0.0163, 0.7713, 0.8149], ["In", 0.4263, 0.8725, 0.7632], ["O", 0.6633, 0.2668, 0.7383], ["O", 0.8486, 0.6799, 0.4103], ["Si", 0.6655, 0.3084, 0.48], ["O", 0.0304, 0.0247, 0.5572], ["O", 0.1951, 0.2533, 0.8098], ["Si", 0.7436, 0.8899, 0.6451], ["O", 0.7192, 0.8219, 0.4085], ["O", 0.0265, 0.5041, 0.5886], ["Si", 0.9953, 0.6207, 0.6044], ["O", 0.3203, 0.4641, 0.8994], ["O", 0.1092, 0.2069, 0.6255], ["O", 0.5556, 0.0302, 0.3921], ["In", 0.3138, 0.1012, 0.5081], ["O", 0.8958, 0.137, 0.7521], ["O", 0.1413, 0.9226, 0.4811], ["O", 0.3454, 0.7502, 0.6014], ["O", 0.3961, 0.2013, 0.259], ["O", 0.0447, 0.6668, 0.6605], ["Si", 0.2919, 0.6521, 0.3277], ["Si", 0.2848, 0.2082, 0.3748], ["In", 0.8951, 0.037, 0.3259], ["In", 0.7726, 0.951, 0.8665], ["O", 0.4708, 0.9997, 0.64], ["In", 0.6642, 0.6251, 0.6879], ["O", 0.5817, 0.4756, 0.5783], ["Si", 0.1201, 0.7128, 0.8139], ["In", 0.168, 0.5855, 0.6909], ["O", 0.7731, 0.2416, 0.3491], ["O", 0.7035, 0.9667, 0.4806], ["O", 0.896, 0.5912, 0.3317], ["O", 0.8229, 0.9054, 0.797], ["Si", 0.3611, 0.3268, 0.8068], ["O", 0.4178, 0.2624, 0.7633], ["In", 0.0827, 0.1754, 0.4835], ["O", 0.1643, 0.6156, 0.4993], ["O", 0.4465, 0.7221, 0.7942], ["O", 0.035, 0.2274, 0.3049], ["O", 0.2518, 0.0389, 0.8482], ["O", 0.6874, 0.9924, 0.3172], ["Si", 0.5163, 0.1905, 0.7665], ["O", 0.0437, 0.7684, 0.2512], ["Si", 0.388, 0.0916, 0.2968], ["In", 0.6191, 0.782, 0.2912], ["O", 0.529, 0.5845, 0.251], ["O", 0.3261, 0.9934, 0.5655], ["H", 0.7, 0.3982, 0.2231], ["H", 0.2058, 0.342, 0.2214], ["H", 0.336, 0.7656, 0.2199], ["H", 0.4386, 0.5701, 0.2453], ["H", 0.3139, 0.5382, 0.8853], ["H", 0.4077, 0.4763, 0.8904], ["H", 0.2796, 0.9228, 0.8367], ["H", 0.5528, 0.7513, 0.8758]]}, "definitions": "The barrier for holes is the channel's valence edge less the insulator's, and that for electrons is the insulator's conduction edge less the channel's. By our own rule, the glass's valence edge passes over one filled level for every 20 anions, which in oxides usually puts it 0.2 to 0.7 eV under the highest, and with nitrogen can put it further. Its conduction edge passes over up to as many empty levels that are spread over fewer than ten atoms.", "run_times": ["r²SCAN and HSE06 on the channel in our DFT code, 2 runs (3 to 12 atoms): 24 to 45 s each on 16 vCPUs (AMD EPYC, Intel Xeon).", "melt, quench and vibrations of the glass with PET-MAD, 6 runs (121 atoms): 1,505 to 3,036 s each on 4 vCPUs (AMD EPYC, Intel Xeon).", "r²SCAN relaxation of the glass in our DFT code, 6 runs (121 atoms): 483 to 802 s each on 16 vCPUs (AMD EPYC, Intel Xeon).", "levels of the glass in our DFT code, once with HSE06 and twice with dielectric-dependent PBE0, 6 runs (121 atoms): 249 to 633 s each on 16 vCPUs (AMD EPYC, Intel Xeon).", "melt and quench of the film with PET-MAD, 16 runs (155 atoms): 1,065 to 4,003 s each on 4 vCPUs (AMD EPYC, Intel Xeon).", "relaxation of the sheet on the film with PET-MAD and D3, 16 runs (191 atoms): 547 to 1,160 s each on 4 vCPUs (AMD EPYC).", "r²SCAN+rVV10 relaxation of the stack in our DFT code, 16 runs (191 atoms): 89 to 227 s each on 16 vCPUs (AMD EPYC)."]}